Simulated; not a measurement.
{"step": "CH2* → CH* + H*", "face": "η₂-CuAl(001)", "about": "Part of a network of reactions for the thermal atomic layer deposition of CuAl on itself. The slab was cut from the crystal at rev-vdW-DF2's lattice (a = 12.064, b = 4.085, c = 6.914 Å), and is 11.3 Å thick, with its lowest 70% of atoms held and Al and Cu outermost. That cell is monoclinic, with β = 124.9°. In rev-vdW-DF2 it had the lowest surface energy of 43 endings of 6 low-index faces that aren't polar, each in its smallest cell, at chemical potentials midway between those of the film's equilibria with its two neighbouring solids. In rev-vdW-DF2's tests of this slab with Cl, CO and an adatom, a finer k-mesh than the energies' moved an energy of adsorption by up to 0.02 eV (1.6%), a wider cell (where the site was the same) by 0.01 eV (1.1%), and more held layers by 0.05 eV (3.6%), where the percentages are of those energies' mean size. The film is taken to be this form of the crystal, though it may grow in another, or be amorphous.", "method": "Plane-wave PAW DFT in our DFT code. rev-vdW-DF2 made the structures and vibrations, from starts that learned potentials proposed, and r²SCAN+rVV10, optB88-vdW and RPBE are single points on those structures. optB88-vdW is close kin to rev-vdW-DF2, so their agreement shows little, and RPBE has no dispersion, so it binds large fragments too weakly. A star marks what is adsorbed. Each fragment is alone in its cell on a clean face, where a film that grows is crowded and rough. Energies are electronic, with no zero-point energy unless they say so. The slab is Al60Cu55, with its lowest 80 atoms held, in a cell of 1.23 nm² by 27.5 Å, with a dipole correction. Its k-mesh is 2×2 shifted for structures and 3×3 shifted for energies, which are extrapolated from a Gaussian smearing of 0.2 eV. Each energy had a search for lower electronic states. rev-vdW-DF2's also tested for a magnet, and the other methods have spin only where it found one. Wavenumbers are with the slab held still, so by the reduced mass the stretch of a bond to one of its atoms is too low, by up to about half where that atom is much the lighter. Reactants and products are each at their lowest found, and apart, from runs that aren't among those timed here. Atoms count as bonded within 1.22 times the sum of their covalent radii plus 0.1 Å, and hollows of different stacking aren't told apart.", "search": "The learned potential PET-MAD began 18 scans and 40 guesses with the bonds half made, and refined the lowest, which it also tried at 24 other places. Another learned potential climbed from 32 copies of the lowest tops. DFT tried 1 of the lowest paths, and a lower one may exist. Moves between sites and conformers are taken to be faster than the step. One calculator jumped between all these structures, which is the likely cause of any warning on its trajectory's energy.", "known_errors": ["Against 15 barriers of small molecules on Ru, Rh, Ir and NiAl, derived from measurements (three are those of functionals that match molecular beams, one of them RPBE), the mean absolute error was 0.41 eV (46% of the mean size) in rev-vdW-DF2, 0.50 (55%) in r²SCAN+rVV10, 0.35 (39%) in optB88-vdW and 0.16 (18%) in RPBE. On average rev-vdW-DF2 put the 7 from the gas 0.56 eV (77%) too low, the 5 splittings on the surface 0.29 eV (31%) too low and the 3 recombinations 0.28 eV (22%) too high. In rev-vdW-DF2, 29 differences between them of over 0.2 eV (0.87 on average) were 58% off, and 86% had the right sign. So rev-vdW-DF2 missed our pass mark (0.2 eV and 25%, with differences under 50% off and 85% right in sign). RPBE met it. Trends between faces are barely tested. No measured case had a halogen, a precursor or a large ligand, or was on Mo or a silicide.", "A random 162 steps were searched again on PET-MAD alone, about three times as hard and from another seed. In rev-vdW-DF2 its top was over 0.1 eV lower (about 14% of a typical barrier) in 24, and that much higher in 11. Only 10 of the lower ones were converged saddles that lead to the products, and those were at most 0.5 eV lower.", "As a test of the program alone, VASP made r²SCAN+rVV10 single points on the same structures for 1099 steps of smaller fragments without spin. Its barriers differed from our DFT code's by a mean 0.004 eV (0.6% of their mean size), and by at most 0.03."], "outcome": "The top is a saddle that was converged on DFT's forces, with a negative curvature along its mode. DFT relaxations from its two sides gave the structures before and after it. Those could stop at 0.05 eV/Å, so either may be a shelf and no true minimum.", "top_above_the_reactants_eV": {"rev-vdW-DF2": 1.59, "r²SCAN+rVV10": 1.44, "optB88-vdW": 1.7, "RPBE": 1.73, "range": "0.29 eV, 18% of their mean size (0.26 eV without RPBE)"}, "reaction_energy_eV": {"rev-vdW-DF2": 0.48, "r²SCAN+rVV10": 0.37, "optB88-vdW": 0.49, "RPBE": 0.56, "range": "0.19 eV, 40% of their mean size (0.12 eV without RPBE)", "signs": "agree"}, "rates": {"about": "By transition-state theory, at kT/h over the highest in free energy of the top and the two sides, with no tunnelling, diffusion or count of equivalent paths. Where two fragments meet, a constant is per site, and is to be multiplied by both coverages. The adsorbate's atoms vibrate harmonically on a rigid slab, with imaginary modes and those under 50 cm⁻¹ raised to that, which understates the entropy of what is loosely bound.", "°C": [200, 300, 400], "forward": {"rev-vdW-DF2_zero_point_change_to_the_top_eV": -0.15, "rev-vdW-DF2_prefactor_over_the_top_at_300_°C_per_s": "8.8e+12", "log10_rate_constant_per_s": {"rev-vdW-DF2": [-2.5, 0.2, 2.2], "r²SCAN+rVV10": [-0.9, 1.6, 3.3], "optB88-vdW": [-3.6, -0.7, 1.4], "RPBE": [-4.0, -1.0, 1.2], "range": [3.1, 2.6, 2.1], "range_without_RPBE": [2.7, 2.3, 1.9]}}, "backward": {"rev-vdW-DF2_zero_point_change_to_the_top_eV": -0.03, "rev-vdW-DF2_prefactor_over_the_top_at_300_°C_per_s": "1.0e+13", "log10_rate_constant_per_s": {"rev-vdW-DF2": [1.5, 3.5, 5.0], "r²SCAN+rVV10": [1.9, 3.8, 5.2], "optB88-vdW": [0.4, 2.7, 4.2], "RPBE": [0.8, 3.0, 4.5], "range": [1.5, 1.1, 1.0], "range_without_RPBE": [1.5, 1.1, 1.0]}}}, "in_rev-vdW-DF2": {"apart": {"CH2*": "C to 2 Al", "CH*": "C to 2 Al and 2 Cu", "H*": "H to 1 Al"}, "along_the_path": {"before": {"eV_against_the_top_on_the_structures_mesh": -0.85, "parting_C1–H2_Å": 1.11, "bonded": "C to 2 Al"}, "top": {"eV_against_the_top_on_the_structures_mesh": 0.0, "parting_C1–H2_Å": 1.79, "bonded": "C to 2 Al and 1 Cu; H to 1 Cu"}, "after": {"eV_against_the_top_on_the_structures_mesh": -0.76, "parting_C1–H2_Å": 3.08, "bonded": "C to 2 Al and 2 Cu; H to 1 Al and 1 Cu"}}, "at_the_top": {"bonds_to_the_slab_Å": {"C1–Al(s)": [1.97, 1.97], "C1–Cu(s)": [2.12], "H2–Cu(s)": [1.54]}, "own_bonds_Å": {"C1–H3": 1.1}, "bader_charge_e": -1.58, "bader_charges_e": {"C1": -1.53, "H2": -0.11, "H3": 0.06}, "work_function_eV": {"clean": 4.09, "with_it": 4.0}, "d_band_centre_of_the_bonded_atoms_when_clean_eV": -3.45, "largest_move_of_a_slab_atom_Å": 0.32, "wavenumbers_cm-1": "848i 271 325 485 546 704 886 1694 3033", "structure_Å": "C1 0.00 0.00 1.06; H2 1.47 -0.89 1.59; H3 -0.17 0.08 2.14; Al(s) -0.98 -1.31 -0.04; Cu(s) 1.62 -0.94 0.06; Al(s) 0.69 1.53 0.03"}}, "run_times": ["a search for a fragment's poses with the learned potential PET-MAD (118 atoms): 173 s on 16 vCPUs (AMD EPYC).", "a search for a step's saddles with the learned potential PET-MAD (118 atoms): 615 s on 16 vCPUs (AMD EPYC).", "rev-vdW-DF2 search for a saddle and its ends in our DFT code, with the learned potential PET-MAD choosing the steps (118 atoms): 3,625 s on 16 vCPUs (Intel Xeon).", "rev-vdW-DF2 relaxation of a slab in our DFT code (115 atoms): 109 s on 16 vCPUs (Intel Xeon).", "rev-vdW-DF2 single point on a slab in our DFT code, with a search for lower electronic states, 3 runs (115 to 118 atoms): 61 to 1,409 s each on 16 vCPUs (Intel Xeon).", "r²SCAN+rVV10 single point on a slab in our DFT code, with a search for lower electronic states, 2 runs (115 to 118 atoms): 171 to 268 s each on 16 vCPUs (AMD EPYC).", "optB88-vdW single point on a slab in our DFT code, with a search for lower electronic states, 2 runs (115 to 118 atoms): 83 to 266 s each on 16 vCPUs (AMD EPYC, Intel Xeon).", "RPBE single point on a slab in our DFT code, with a search for lower electronic states, 2 runs (115 to 118 atoms): 43 s each on 16 vCPUs (AMD EPYC).", "searches for saddles and their ends with a learned potential, and not DFT (118 atoms): 13 s on one shared H100.", "rev-vdW-DF2 force constants of an adsorbate by finite differences in our DFT code (118 atoms): 1,093 s on 16 vCPUs (Intel Xeon)."]}